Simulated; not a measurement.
{"series": "on α-cristobalite SiO₂(101) with 4.9 single silanols per nm²: M(NtBu)₂(NMe₂)₂ binds at O–H and loses NMe₂ as HNMe₂", "what_changes": "the central atom M", "about": "These values are gathered from the members' own records, and the series may have further members that aren't given here. A pair of members is compared in the methods that have both. The methods disagree on it if two put it in opposite orders, each by more than any stated margin, and it's otherwise too close to tell if one is within that margin. Signs are counted likewise. A percentage is null where the mean size is within the margin. Agreement between methods doesn't show that they're right.", "quantities": [{"quantity": "the adsorption energy, in eV", "methods_and_checks": ["Plane-wave PAW DFT on slabs in the DFT code, with no zero-point terms. A learned potential proposed the structures, r²SCAN+rVV10 converged them, and any other method is a single point on those. This sort of step missed our check against measurements. Against 4 measured apparent activation energies, of silanes with silica's OH and of water with Al–CH₃, with zero-point terms added, r²SCAN+rVV10 was off by 0.27 eV on average (31% of their mean size), and too low in 2. On the same structures the error was 0.26 eV (30%) in HSE06-D3(BJ), 0.28 eV (33%) in rev-vdW-DF2, 0.48 eV (56%) in RPBE. Of 5 differences over 0.3 eV between those cases, r²SCAN+rVV10 had the right sign in 3, and was off by 0.45 eV (55%) on average. One reference was measured in supercritical CO₂, and one is our slope through two measured rates. No barrier of a metal precursor, or on a nitride, was checked. As a rough test of energies, one molecule's ligand exchanges in r²SCAN+rVV10 released this share of a whole cycle's measured heat, which includes the film's condensation: 72% for Al₂O₃. RPBE has no dispersion term, so can put a state that dispersion binds, as it does a large adsorbed molecule, far too high. The methods' agreement is therefore also counted without it."], "members": [{"member": "Mo", "r²SCAN+rVV10": -1.28, "HSE06-D3(BJ)": -1.29, "rev-vdW-DF2": -1.13, "RPBE": 0.29, "ωB97M-V": -1.21}, {"member": "W", "r²SCAN+rVV10": -1.22, "HSE06-D3(BJ)": -1.24, "rev-vdW-DF2": -1.06, "RPBE": 0.36, "ωB97M-V": -1.17}], "agreement": {"margin": 0.03, "all methods but RPBE": {"on_each_member's_sign": {"agree": 2, "disagree": 0}, "on_each_pair's_order": {"agree": 1, "disagree": 0}}, "all methods": {"on_each_member's_sign": {"agree": 0, "disagree": 2}, "on_each_pair's_order": {"agree": 1, "disagree": 0}}, "HSE06-D3(BJ) against r²SCAN+rVV10": {"on_each_member's_sign": {"agree": 2, "disagree": 0}, "on_each_pair's_order": {"agree": 1, "disagree": 0}, "mean_difference": -0.015, "mean_absolute_difference_as_percent_of_the_mean_size": 1.2, "mean_absolute_difference_in_changes_between_members_as_percent_of_their_mean_size": 16.7}, "rev-vdW-DF2 against r²SCAN+rVV10": {"on_each_member's_sign": {"agree": 2, "disagree": 0}, "on_each_pair's_order": {"agree": 1, "disagree": 0}, "mean_difference": 0.155, "mean_absolute_difference_as_percent_of_the_mean_size": 12.4, "mean_absolute_difference_in_changes_between_members_as_percent_of_their_mean_size": 16.7}, "ωB97M-V against r²SCAN+rVV10": {"on_each_member's_sign": {"agree": 2, "disagree": 0}, "on_each_pair's_order": {"agree": 1, "disagree": 0}, "mean_difference": 0.06, "mean_absolute_difference_as_percent_of_the_mean_size": 4.8, "mean_absolute_difference_in_changes_between_members_as_percent_of_their_mean_size": 33.3}, "RPBE against r²SCAN+rVV10": {"on_each_member's_sign": {"agree": 0, "disagree": 2}, "on_each_pair's_order": {"agree": 1, "disagree": 0}, "mean_difference": 1.58, "mean_absolute_difference_as_percent_of_the_mean_size": 126.0, "mean_absolute_difference_in_changes_between_members_as_percent_of_their_mean_size": 16.7}}}, {"quantity": "the reaction energy, in eV", "methods_and_checks": ["Plane-wave PAW DFT on slabs in the DFT code, with no zero-point terms. A learned potential proposed the structures, r²SCAN+rVV10 converged them, and any other method is a single point on those. This sort of step missed our check against measurements. Against 4 measured apparent activation energies, of silanes with silica's OH and of water with Al–CH₃, with zero-point terms added, r²SCAN+rVV10 was off by 0.27 eV on average (31% of their mean size), and too low in 2. On the same structures the error was 0.26 eV (30%) in HSE06-D3(BJ), 0.28 eV (33%) in rev-vdW-DF2, 0.48 eV (56%) in RPBE. Of 5 differences over 0.3 eV between those cases, r²SCAN+rVV10 had the right sign in 3, and was off by 0.45 eV (55%) on average. One reference was measured in supercritical CO₂, and one is our slope through two measured rates. No barrier of a metal precursor, or on a nitride, was checked. As a rough test of energies, one molecule's ligand exchanges in r²SCAN+rVV10 released this share of a whole cycle's measured heat, which includes the film's condensation: 72% for Al₂O₃. RPBE has no dispersion term, so can put a state that dispersion binds, as it does a large adsorbed molecule, far too high. The methods' agreement is therefore also counted without it."], "members": [{"member": "Mo", "note": "In RPBE another of its products lies lower.", "r²SCAN+rVV10": -1.37, "HSE06-D3(BJ)": -1.51, "rev-vdW-DF2": -1.23, "RPBE": -0.36, "ωB97M-V": -1.4}, {"member": "W", "note": "In RPBE another of its products lies lower.", "r²SCAN+rVV10": -1.33, "HSE06-D3(BJ)": -1.48, "rev-vdW-DF2": -1.18, "RPBE": -0.31, "ωB97M-V": -1.35}], "agreement": {"margin": 0.03, "all methods but RPBE": {"on_each_member's_sign": {"agree": 2, "disagree": 0}, "on_each_pair's_order": {"agree": 0, "disagree": 0, "too_close_to_tell": 1}}, "all methods": {"on_each_member's_sign": {"agree": 2, "disagree": 0}, "on_each_pair's_order": {"agree": 0, "disagree": 0, "too_close_to_tell": 1}}, "HSE06-D3(BJ) against r²SCAN+rVV10": {"on_each_member's_sign": {"agree": 2, "disagree": 0}, "on_each_pair's_order": {"agree": 0, "disagree": 0, "too_close_to_tell": 1}, "mean_difference": -0.145, "mean_absolute_difference_as_percent_of_the_mean_size": 10.7, "mean_absolute_difference_in_changes_between_members_as_percent_of_their_mean_size": 25.0}, "rev-vdW-DF2 against r²SCAN+rVV10": {"on_each_member's_sign": {"agree": 2, "disagree": 0}, "on_each_pair's_order": {"agree": 1, "disagree": 0}, "mean_difference": 0.145, "mean_absolute_difference_as_percent_of_the_mean_size": 10.7, "mean_absolute_difference_in_changes_between_members_as_percent_of_their_mean_size": 25.0}, "ωB97M-V against r²SCAN+rVV10": {"on_each_member's_sign": {"agree": 2, "disagree": 0}, "on_each_pair's_order": {"agree": 1, "disagree": 0}, "mean_difference": -0.025, "mean_absolute_difference_as_percent_of_the_mean_size": 1.9, "mean_absolute_difference_in_changes_between_members_as_percent_of_their_mean_size": 25.0}, "RPBE against r²SCAN+rVV10": {"on_each_member's_sign": {"agree": 2, "disagree": 0}, "on_each_pair's_order": {"agree": 1, "disagree": 0}, "mean_difference": 1.02, "mean_absolute_difference_as_percent_of_the_mean_size": 75.2, "mean_absolute_difference_in_changes_between_members_as_percent_of_their_mean_size": 25.0}}}]}